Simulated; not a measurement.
{"formula": "Mg2SnGeP4", "space_group": "I-4", "property": "second-order optical susceptibility", "method": {"name": "r²SCAN perturbation theory to third order, for the electrons at low frequency with the ions held", "program": "The DFT code, with our own scripts for the figures over directions", "known_error": "In our tests on 17 crystals with gaps over 1.5 eV in r²SCAN, a main entry was typically 15% from the one measured with infrared light and at worst 3 times it, in NaNO₂, and small entries were far rougher."}, "notes": ["The response has local fields but no excitons, and keeps r²SCAN's own gap, which is about 1.9 eV on its k-mesh, though a mesh can miss the band edges.", "d is half of χ⁽²⁾, in Voigt's notation with x, y and z along a, b and c. Symmetry, and Kleinman's at low frequency, gives the entries that aren't listed, and all change sign in the inverted crystal.", "A powder's d is Kurtz and Perry's root mean square over orientations, which ignores phase matching. The largest d is a size, without its sign.", "The values leave out spin–orbit coupling.", "The remaining notes are on the crystal's structure and ground state.", "The gap in r²SCAN is typically 20 to 30% too narrow, by our tests."], "structure": {"cell": {"a": 5.827, "c": 11.085}, "sites": [["Mg", "2a", 0, 0, 0], ["Mg", "2c", 0, 0.5, 0.25], ["Sn", "2b", 0, 0, 0.5], ["Ge", "2d", 0, 0.5, 0.75], ["P", "8g", 0.2329, 0.2652, 0.6309]], "relaxed_in": "r²SCAN", "starting_structure": "a calculated one from the Open Quantum Materials Database"}, "values": {"powder_d_pm_per_V": 50.1, "largest_d_with_pump_and_harmonic_polarised_alike_pm_per_V": 68.5, "light_polarised_for_that_d": "at θ = 55° from z and φ = −41° from x", "d_pm_per_V": {"d14": 58.8, "d31": -8.02}, "refractive_indices_for_light_polarised": {"across c": 2.839, "along c": 2.947}, "miller_ratio_pm_per_V": 0.131}, "ground_state": {"method": "r²SCAN", "program": "dft", "energy_above_hull_meV_per_atom": 7, "magnetic_order": "none"}, "notes_on_the_results": {"notes": ["Miller's ratio is the powder's d over the cube of the mean linear susceptibility. The run bounds its own numerical error at 0.11 pm/V in an entry of d."]}, "run_times": {"this_property": ["r²SCAN DFPT Raman tensors and χ⁽²⁾ with their ground state (8 atoms, 4×4×4 k-mesh, 6×6×6 k-mesh for the density and further k-points of its own for the field's response): 1.9 min on 16 vCPUs (AMD EPYC)."]}}